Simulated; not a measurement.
{"material": "amorphous Si₇₁Ca₂₉ oxide", "family": "silicate glasses and oxynitrides", "design": {"base": "Si", "second": "Ca", "second_percent": 29, "third": null, "third_percent": 0, "fourth": null, "fourth_percent": 0, "nitrogen": 0}, "nominal_atomic_percent": {"Ca": 10.7, "O": 63.1, "Si": 26.2}, "method": "One cell of this glass, which learned potentials quenched from the melt and DFT then relaxed. One cell's values scatter about the glass's. Springs kept the hot anions from pairing. So fast a quench leaves more disorder than a real glass has, and the composition may really crystallise or unmix. VASP then calculated the cells in r²SCAN+rVV10 at one k-point, without spin. A cell counts as relaxed if no force is over 0.15 eV/Å. A learned potential proposes how the ions follow a strain or a field, and directions in which it slides are pinned. That can leave one cell's modulus a fifth too high. The moduli are Voigt's averages, an upper bound. Neighbours are counted within 1.32 times the cation's usual distance to its three nearest anions, and their means are over the cations. The mean bond length averages each kind of bond's median. The formation energy is from the elements' crystals and molecules, whose runs had their own cutoff and k-meshes, with no correction. The electrons' responses are plain r²SCAN's. The spectrum is of independent electrons on a finer mesh, with the empty bands raised by HSE06's shift. Tauc's line is fitted where α is 30,000 to 200,000 per cm, and no gap is given where it ends well below the cells' lowest transitions. The index is at 633 nm, from ε∞ in a finite field, with that spectrum's dispersion.", "check_against_measurements": {"summary": "Against measurements on dense films and bulk glasses of oxides and oxynitrides, this method's mean error, and its root-mean-square error in a change, were: density 1% low and 5% (45 cases); Young's modulus 18% low and 21% (29 cases); index 1% high and 3% (34 cases); dielectric constant κ 3% low and 37% (76 cases); Tauc gap 13% low and 23% (31 cases, and 1 with no value). Over amorphous materials of all sorts, they were 1% high and 2% for 50 bond lengths, and 1% high and 13% for 53 coordination numbers. No formation energy or thermal conductivity was compared.", "properties": {"density": {"bar": "met", "least_change_taken_as_resolved": "12%"}, "Young's modulus": {"bar": "missed, with an error in a change of 21% (23% among films), against a bar of 11% and 64% for predicting no change", "least_change_taken_as_resolved": "26%"}, "refractive index": {"bar": "missed, with an error in a change of 4.1% among films, against a bar of 3.5% and 19% for predicting no change", "least_change_taken_as_resolved": "7%"}, "dielectric constant κ": {"bar": "missed, with an error in a change of 37% (45% among films), against a bar of 15% and 90% for predicting no change", "least_change_taken_as_resolved": "57%"}, "Tauc gap": {"bar": "missed, with an error in a change of 23%, against a bar of 9% and 39% for predicting no change", "least_change_taken_as_resolved": "26%"}, "mean bond length": {"bar": "missed, with an error in a change of 2.7% among films, against a bar of 2% and 22% for predicting no change", "least_change_taken_as_resolved": "4%"}, "mean coordination number": {"bar": "missed, with an error in a change of 13% (15% among films), against a bar of 10% and 69% for predicting no change", "least_change_taken_as_resolved": "17%"}}}, "atoms_in_the_cell": {"Ca": 11, "O": 63, "Si": 26}, "density_g_per_cm3": 2.603, "mean_coordination": 4.703, "mean_bond_length_angstrom": 1.958, "formation_energy_ev_per_atom": -3.054, "static_dielectric_constant": 6.583, "refractive_index": 1.576, "tauc_gap_ev": 6.213, "electronic_dielectric_constant": 2.449, "hse06_gap_between_levels_at_gamma_ev": 5.07, "failures": ["It gave no elastic constants. They came out unstable, which this method's noise can cause."], "structure_from_the_learned_potential": {"cubic_cell_side_angstrom": 11.196, "positions_angstrom": {"Ca": [[6.054, 0.347, 1.783], [8.584, 5.066, 9.532], [3.308, 4.918, 0.493], [0.637, 8.255, 1.317], [9.675, 9.968, 3.965], [2.835, 0.571, 0.121], [8.815, 5.552, 2.282], [4.867, 9.655, 9.759], [10.138, 1.378, 7.389], [5.644, 0.951, 6.078], [4.164, 3.598, 4.812]], "O": [[2.084, 10.508, 4.889], [3.256, 4.338, 2.709], [3.616, 2.699, 11.04], [1.758, 0.662, 7.167], [10.386, 8.308, 7.859], [6.2, 2.633, 0.734], [5.727, 2.962, 9.381], [2.085, 9.221, 7.3], [7.133, 3.666, 5.002], [9.079, 8.369, 5.529], [6.052, 1.766, 3.622], [7.318, 4.077, 7.684], [10.566, 0.987, 2.814], [5.098, 3.071, 6.812], [0.817, 10.316, 0.28], [1.676, 6.493, 0.286], [7.552, 7.121, 3.714], [8.536, 2.59, 2.948], [9.998, 2.97, 9.224], [1.201, 5.964, 3.202], [4.426, 9.718, 0.774], [0.519, 4.171, 10.932], [4.307, 10.59, 3.198], [8.033, 4.572, 0.448], [10.788, 6.381, 9.81], [7.942, 1.652, 6.6], [0.666, 1.509, 10.461], [6.656, 4.31, 2.625], [8.011, 9.431, 7.645], [8.482, 0.414, 1.382], [6.511, 8.269, 5.787], [1.507, 7.45, 5.429], [3.904, 7.491, 9.652], [8.129, 6.021, 5.978], [9.437, 3.753, 6.122], [3.528, 1.428, 5.231], [9.448, 9.045, 0.658], [5.193, 0.647, 10.78], [10.476, 5.956, 4.859], [1.968, 0.701, 2.659], [11.027, 8.217, 3.494], [7.38, 7.517, 1.308], [2.547, 9.138, 2.605], [7.4, 9.68, 2.96], [5.981, 7.852, 8.255], [9.668, 0.029, 10.325], [1.35, 6.797, 7.935], [5.078, 5.341, 8.325], [10.428, 6.237, 1.103], [10.153, 5.727, 7.549], [9.976, 2.527, 0.71], [5.427, 5.183, 0.353], [3.745, 7.146, 6.967], [0.843, 3.242, 2.864], [8.231, 7.229, 9.984], [2.088, 4.233, 5.053], [0.352, 10.666, 8.796], [5.213, 8.078, 2.763], [5.533, 10.297, 7.347], [10.054, 10.559, 6.274], [0.816, 1.531, 4.921], [7.386, 9.724, 10.919], [2.933, 10.761, 9.322]], "Si": [[10.862, 2.834, 10.548], [9.629, 5.366, 6.085], [2.133, 0.815, 5.619], [7.037, 3.0, 3.522], [8.757, 10.478, 0.214], [0.291, 5.788, 11.188], [6.464, 9.025, 7.255], [6.534, 4.257, 0.931], [5.681, 3.87, 8.049], [4.182, 9.189, 2.218], [7.769, 7.42, 5.289], [7.879, 3.219, 6.386], [8.104, 8.165, 11.194], [5.118, 2.25, 10.708], [2.22, 7.662, 6.874], [0.119, 11.139, 10.33], [1.881, 10.553, 8.173], [6.847, 8.216, 2.687], [0.487, 6.963, 4.266], [2.675, 10.601, 3.416], [0.783, 1.709, 3.307], [1.877, 4.48, 3.502], [4.611, 6.911, 8.386], [11.004, 6.883, 8.312], [9.444, 9.238, 6.92], [9.384, 1.702, 1.911]]}}, "structure_relaxed_by_dft": {"cubic_cell_side_angstrom": 11.161, "positions_angstrom": {"Ca": [[6.024, 0.324, 1.769], [8.552, 5.04, 9.498], [3.326, 4.968, 0.362], [0.622, 8.237, 1.33], [9.645, 9.954, 3.952], [2.807, 0.626, 0.135], [8.807, 5.508, 2.32], [4.844, 9.589, 9.783], [10.165, 1.443, 7.266], [5.628, 0.917, 6.013], [4.171, 3.566, 4.722]], "O": [[2.008, 10.483, 4.899], [3.228, 4.306, 2.59], [3.612, 2.722, 10.954], [1.747, 0.673, 7.186], [10.351, 8.277, 7.839], [6.199, 2.627, 0.707], [5.742, 2.899, 9.306], [2.125, 9.205, 7.277], [7.13, 3.706, 4.946], [9.053, 8.364, 5.515], [6.017, 1.778, 3.602], [7.323, 4.041, 7.639], [10.512, 0.996, 2.835], [5.114, 3.052, 6.734], [0.784, 10.322, 0.336], [1.66, 6.501, 0.28], [7.541, 7.078, 3.723], [8.499, 2.616, 2.905], [9.957, 2.975, 9.161], [1.226, 5.986, 3.18], [4.461, 9.669, 0.836], [0.512, 4.161, 10.89], [4.284, 10.55, 3.255], [8.052, 4.545, 0.458], [10.726, 6.37, 9.802], [7.924, 1.633, 6.5], [0.664, 1.505, 10.377], [6.596, 4.321, 2.587], [7.985, 9.412, 7.634], [8.445, 0.397, 1.394], [6.481, 8.234, 5.794], [1.509, 7.415, 5.44], [3.891, 7.398, 9.671], [8.126, 6.012, 6.008], [9.428, 3.729, 6.07], [3.498, 1.413, 5.208], [9.398, 8.987, 0.655], [5.156, 0.637, 10.769], [10.445, 5.941, 4.818], [1.947, 0.728, 2.688], [11.003, 8.224, 3.503], [7.317, 7.472, 1.308], [2.521, 9.116, 2.621], [7.354, 9.638, 2.964], [5.957, 7.842, 8.271], [9.615, 0.018, 10.292], [1.371, 6.797, 7.966], [5.094, 5.3, 8.302], [10.395, 6.209, 1.138], [10.186, 5.683, 7.517], [9.958, 2.484, 0.683], [5.452, 5.172, 0.251], [3.755, 7.109, 6.966], [0.791, 3.264, 2.861], [8.18, 7.188, 9.935], [2.119, 4.224, 4.981], [0.356, 10.57, 8.793], [5.175, 8.012, 2.832], [5.499, 10.277, 7.336], [10.036, 10.551, 6.263], [0.777, 1.563, 4.951], [7.333, 9.678, 10.888], [2.926, 10.718, 9.34]], "Si": [[10.826, 2.826, 10.485], [9.624, 5.346, 6.063], [2.098, 0.823, 5.63], [7.002, 3.017, 3.48], [8.71, 10.428, 0.216], [0.279, 5.773, 0.008], [6.437, 9.006, 7.256], [6.532, 4.252, 0.893], [5.686, 3.832, 7.993], [4.167, 9.143, 2.275], [7.752, 7.4, 5.297], [7.859, 3.207, 6.321], [8.047, 8.112, 11.159], [5.113, 2.242, 10.653], [2.233, 7.638, 6.878], [0.101, 11.098, 10.303], [1.886, 10.512, 8.176], [6.81, 8.163, 2.702], [0.498, 6.959, 4.257], [2.644, 10.582, 3.442], [0.756, 1.736, 3.329], [1.879, 4.483, 3.433], [4.613, 6.864, 8.387], [10.979, 6.863, 8.306], [9.421, 9.229, 6.911], [9.348, 1.693, 1.894]]}}, "run_times": ["melt and quench on the learned potential PET-MAD-S 1.6 (with VASP's single points, to correct its pressure), 6 runs (98 to 100 atoms): 3,131 to 7,551 s each on 4 vCPUs (AMD EPYC, Intel Xeon).", "r²SCAN+rVV10 relaxation in VASP, 6 runs (98 to 100 atoms): 306 to 1,075 s each on 16 vCPUs (AMD EPYC, Intel Xeon).", "r²SCAN response to a field in VASP, 4 runs (98 to 100 atoms): 1,116 to 2,593 s each on 16 vCPUs (AMD EPYC, Intel Xeon).", "r²SCAN response to a field in VASP (again, by damped steps, as the Born charges had missed their sum rule), 3 runs (98 to 100 atoms): 1,833 to 2,475 s each on 16 vCPUs (AMD EPYC).", "r²SCAN+rVV10 force constants in VASP, 4 runs (98 to 100 atoms): 472 to 927 s each on 16 vCPUs (AMD EPYC).", "r²SCAN+rVV10 elastic constants in VASP, with no result: 1,056 s on 16 vCPUs (AMD EPYC).", "HSE06 levels in VASP, 4 runs (98 to 100 atoms): 184 to 254 s each on 16 vCPUs (AMD EPYC, Intel Xeon).", "r²SCAN optical spectrum in VASP, 4 runs (98 to 100 atoms): 388 to 831 s each on 16 vCPUs (AMD EPYC, Intel Xeon).", "r²SCAN+rVV10 elastic constants in VASP, 5 runs (98 to 100 atoms): 746 to 1,060 s each on 16 vCPUs (AMD EPYC)."]}